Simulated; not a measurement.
{"material": "amorphous Sn₅₃In₃₁Al₁₆ oxide", "family": "amorphous oxide semiconductors", "design": {"base": "Sn", "second": "In", "second_percent": 31, "third": "Al", "third_percent": 16, "fourth": null, "fourth_percent": 0}, "nominal_atomic_percent": {"Al": 5.79, "In": 11.21, "O": 63.83, "Sn": 19.17}, "method": "One cell of this glass, which learned potentials quenched from the melt and DFT then relaxed. One cell's values scatter about the glass's. Springs kept the hot anions from pairing. So fast a quench leaves more disorder than a real glass has, and the composition may really crystallise or unmix. VASP then calculated the cells in r²SCAN+rVV10 at one k-point, without spin. A cell counts as relaxed if no force is over 0.15 eV/Å. A learned potential proposes how the ions follow a strain or a field, and directions in which it slides are pinned. That can leave one cell's modulus a fifth too high. The moduli are Voigt's averages, an upper bound. Neighbours are counted within 1.32 times the cation's usual distance to its three nearest anions, and their means are over the cations. The mean bond length averages each kind of bond's median. The formation energy is from the elements' crystals and molecules, whose runs had their own cutoff and k-meshes, with no correction. The electrons' responses are plain r²SCAN's. ε∞ is from our DFT code, by perturbation theory on a 3×3×3 mesh, with the cells as VASP had relaxed them. The ions' part of κ is VASP's, with Born charges from a finite field at one k-point. The spectrum is VASP's, of independent electrons on a 3×3×3 mesh, with the empty bands raised by HSE06's shift. Tauc's line is fitted where α is 30,000 to 200,000 per cm, and no gap is given where it ends well below the cells' lowest transitions. The index is at 633 nm, from our DFT code's ε∞, with that spectrum's dispersion.", "check_against_measurements": {"summary": "Against measurements on dense films and bulk glasses of oxides and oxynitrides, this method's mean error, and its root-mean-square error in a change, were: density 1% low and 5% (45 cases); Young's modulus 18% low and 21% (29 cases); index 1% high and 3% (34 cases); dielectric constant κ 3% low and 37% (76 cases); Tauc gap 13% low and 23% (31 cases, and 1 with no value). Over amorphous materials of all sorts, they were 1% high and 2% for 50 bond lengths, and 1% high and 13% for 53 coordination numbers. No formation energy or thermal conductivity was compared. Those cases had ε∞ from VASP's finite field at one k-point, so the index and κ with our DFT code's ε∞ haven't been compared with measurements.", "properties": {"density": {"bar": "met", "least_change_taken_as_resolved": "12%"}, "Young's modulus": {"bar": "missed, with an error in a change of 21% (23% among films), against a bar of 11% and 64% for predicting no change", "least_change_taken_as_resolved": "26%"}, "refractive index": {"bar": "missed, with an error in a change of 4.1% among films, against a bar of 3.5% and 19% for predicting no change", "least_change_taken_as_resolved": "7%"}, "dielectric constant κ": {"bar": "missed, with an error in a change of 37% (45% among films), against a bar of 15% and 90% for predicting no change", "least_change_taken_as_resolved": "57%"}, "mean bond length": {"bar": "missed, with an error in a change of 2.7% among films, against a bar of 2% and 22% for predicting no change", "least_change_taken_as_resolved": "4%"}, "mean coordination number": {"bar": "missed, with an error in a change of 13% (15% among films), against a bar of 10% and 69% for predicting no change", "least_change_taken_as_resolved": "17%"}}}, "atoms_in_the_cell": {"Al": 6, "In": 12, "O": 65, "Sn": 19}, "density_g_per_cm3": 6.323, "youngs_modulus_gpa": 117.87, "mean_coordination": 5.568, "mean_bond_length_angstrom": 2.063, "formation_energy_ev_per_atom": -1.972, "static_dielectric_constant": 14.323, "refractive_index": 2.085, "bulk_modulus_gpa": 109.787, "shear_modulus_gpa": 44.612, "electronic_dielectric_constant": 4.152, "hse06_gap_between_levels_at_gamma_ev": 2.496, "failures": [], "structure_from_the_learned_potential": {"cubic_cell_side_angstrom": 10.82, "positions_angstrom": {"Al": [[3.834, 8.516, 2.734], [5.688, 7.247, 0.24], [4.48, 10.559, 0.848], [6.743, 7.118, 7.112], [1.023, 7.239, 10.014], [1.404, 9.882, 1.318]], "In": [[8.616, 7.091, 10.083], [4.229, 1.057, 8.527], [8.408, 2.355, 10.727], [1.427, 3.214, 3.579], [4.604, 9.467, 5.975], [8.971, 8.679, 6.53], [9.869, 4.705, 8.274], [3.463, 8.907, 9.66], [6.488, 1.523, 2.474], [0.806, 2.287, 10.664], [1.463, 9.143, 7.22], [0.008, 6.097, 5.254]], "O": [[9.291, 5.051, 6.316], [2.317, 6.285, 10.746], [7.863, 4.737, 3.371], [3.544, 2.001, 6.87], [9.243, 6.399, 1.149], [10.151, 3.82, 4.059], [0.385, 0.268, 0.485], [2.699, 9.91, 2.659], [2.555, 9.556, 5.396], [4.74, 7.297, 9.523], [9.96, 1.624, 9.462], [3.125, 4.449, 3.372], [0.006, 9.687, 2.948], [8.111, 8.643, 2.756], [4.502, 4.782, 1.007], [8.374, 10.278, 5.276], [2.741, 1.998, 9.699], [6.906, 8.527, 10.497], [0.802, 5.179, 2.585], [3.068, 1.73, 4.098], [10.483, 6.187, 9.519], [2.798, 10.217, 0.216], [5.837, 5.666, 7.587], [8.521, 0.617, 2.039], [5.945, 10.399, 1.935], [8.095, 1.801, 4.192], [5.094, 8.652, 3.994], [8.999, 2.192, 6.611], [5.085, 10.462, 9.934], [5.334, 2.897, 9.544], [1.869, 5.561, 5.926], [4.042, 4.258, 5.884], [6.782, 5.892, 10.359], [0.713, 0.162, 8.024], [6.614, 3.001, 6.007], [3.495, 9.948, 7.818], [2.121, 3.428, 1.059], [7.708, 0.349, 10.407], [5.554, 5.806, 4.082], [8.241, 7.143, 8.023], [9.782, 6.693, 3.645], [4.531, 1.474, 1.253], [5.529, 3.027, 3.467], [6.149, 8.797, 7.402], [0.649, 3.352, 8.183], [8.204, 3.771, 9.084], [8.762, 9.925, 8.254], [0.469, 8.787, 9.241], [0.918, 8.163, 0.984], [6.351, 6.665, 1.851], [6.947, 3.188, 1.188], [6.35, 0.753, 7.8], [3.259, 4.607, 8.58], [7.469, 7.399, 5.515], [4.173, 7.219, 6.218], [0.598, 1.351, 3.06], [0.122, 0.281, 5.378], [3.007, 7.011, 3.094], [4.509, 8.452, 1.085], [5.509, 0.541, 5.192], [2.263, 7.496, 8.461], [9.339, 8.985, 0.303], [1.163, 2.804, 5.738], [9.958, 3.389, 0.882], [0.018, 7.975, 6.227]], "Sn": [[0.039, 1.672, 6.987], [3.897, 2.983, 0.188], [2.39, 3.726, 7.032], [6.83, 10.004, 8.946], [6.057, 4.666, 2.379], [10.063, 7.983, 2.147], [4.649, 2.452, 5.178], [1.856, 0.153, 4.21], [3.622, 5.875, 4.73], [7.326, 1.024, 6.063], [8.397, 3.662, 5.102], [9.637, 0.417, 3.728], [3.848, 6.357, 8.01], [6.384, 4.469, 9.074], [9.672, 4.816, 2.313], [7.686, 9.829, 1.14], [6.711, 7.48, 3.687], [10.233, 10.409, 9.655], [2.534, 5.475, 1.666]]}}, "structure_relaxed_by_dft": {"cubic_cell_side_angstrom": 10.829, "positions_angstrom": {"Al": [[3.846, 8.526, 2.74], [5.691, 7.262, 0.241], [4.492, 10.558, 0.848], [6.761, 7.119, 7.118], [1.025, 7.243, 10.025], [1.41, 9.882, 1.316]], "In": [[8.619, 7.094, 10.089], [4.234, 1.061, 8.543], [8.402, 2.353, 10.725], [1.421, 3.206, 3.578], [4.617, 9.473, 5.977], [8.981, 8.692, 6.535], [9.87, 4.719, 8.268], [3.444, 8.921, 9.659], [6.5, 1.525, 2.489], [0.796, 2.283, 10.688], [1.479, 9.156, 7.219], [0.021, 6.125, 5.253]], "O": [[9.316, 5.049, 6.298], [2.323, 6.284, 10.755], [7.862, 4.766, 3.377], [3.545, 2.012, 6.89], [9.246, 6.4, 1.148], [10.143, 3.769, 4.021], [0.394, 0.261, 0.48], [2.707, 9.915, 2.658], [2.563, 9.562, 5.392], [4.739, 7.316, 9.536], [9.962, 1.621, 9.474], [3.105, 4.46, 3.385], [0.007, 9.691, 2.949], [8.117, 8.64, 2.749], [4.494, 4.777, 1.018], [8.393, 10.295, 5.286], [2.727, 2.004, 9.712], [6.915, 8.532, 10.51], [0.781, 5.22, 2.59], [3.07, 1.727, 4.111], [10.491, 6.195, 9.527], [2.805, 10.227, 0.222], [5.847, 5.675, 7.593], [8.54, 0.608, 2.042], [5.96, 10.416, 1.933], [8.098, 1.803, 4.19], [5.111, 8.657, 3.996], [9.014, 2.198, 6.607], [5.085, 10.466, 9.94], [5.335, 2.893, 9.565], [1.869, 5.572, 5.943], [4.038, 4.262, 5.888], [6.776, 5.896, 10.362], [0.7, 0.161, 8.015], [6.622, 3.01, 6.019], [3.501, 9.96, 7.814], [2.105, 3.43, 1.081], [7.707, 0.349, 10.418], [5.549, 5.807, 4.088], [8.267, 7.125, 8.023], [9.773, 6.717, 3.664], [4.537, 1.47, 1.25], [5.527, 3.031, 3.476], [6.164, 8.795, 7.414], [0.649, 3.363, 8.189], [8.203, 3.777, 9.084], [8.768, 9.907, 8.278], [0.508, 8.809, 9.26], [0.921, 8.157, 0.99], [6.34, 6.667, 1.847], [6.966, 3.196, 1.206], [6.363, 0.748, 7.808], [3.286, 4.606, 8.593], [7.478, 7.413, 5.52], [4.17, 7.231, 6.224], [0.606, 1.342, 3.042], [0.131, 0.291, 5.375], [3.018, 7.021, 3.098], [4.524, 8.478, 1.092], [5.514, 0.545, 5.201], [2.26, 7.489, 8.463], [9.353, 8.994, 0.301], [1.166, 2.823, 5.737], [9.958, 3.388, 0.87], [0.025, 7.994, 6.237]], "Sn": [[0.047, 1.683, 6.979], [3.885, 2.982, 0.202], [2.394, 3.735, 7.045], [6.833, 10.009, 8.958], [6.051, 4.668, 2.387], [10.071, 7.983, 2.15], [4.652, 2.454, 5.192], [1.863, 0.148, 4.203], [3.62, 5.883, 4.741], [7.334, 1.03, 6.07], [8.401, 3.669, 5.093], [9.654, 0.422, 3.729], [3.855, 6.368, 8.02], [6.377, 4.468, 9.082], [9.67, 4.808, 2.302], [7.699, 9.835, 1.143], [6.726, 7.47, 3.688], [10.243, 10.414, 9.66], [2.522, 5.484, 1.676]]}}, "run_times": ["r²SCAN response to a field in our DFT code, 4 runs (97 to 102 atoms): 28 to 32 s each on one H100."]}